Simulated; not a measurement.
{"formula": "PrLuSe3", "space_group": "Cmcm", "property": "relaxed structure and ground state", "method": {"name": "PBEsol", "program": "VASP 6.6.1", "in_general": "The crystal is relaxed with density functional theory in VASP, a plane-wave PAW code, using PBEsol, a GGA functional, with spin. DFT starts from a learned potential's guess (PET-MAD or PET-OMat) where that lies near the starting structure, and from the starting structure too where the guess goes far. A few collinear magnetic orders are tried wherever a moment survives, and the relaxation keeps the starting symmetry unless such an order lowers it. All this is at 0 K, for perfectly ordered crystals, without zero-point energy, spin–orbit coupling, a Hubbard U or long-range dispersion forces. VASP gives the energies, forces and stresses, and our own optimiser moves the atoms and the cell, with the stress corrected for the finite cutoff.", "caveats": ["Holding 4f in the core can leave false steps in formation energy against La and Lu, which keep it in the valence. We haven't measured them in PBEsol. A frozen 4f shell overstates the lanthanides' contraction. In our r²SCAN tests against measured cells, insulators' volumes were typically 2% too large with Pr or Nd and 1 to 2% too small with Dy to Tm, against 0.5% too large with Y, La or Lu.", "Our PAW files hold the 4f electrons of Pr in the core, as those of a trivalent ion, so its 4f moments and levels are left out unless a method treats that shell by name."]}, "notes": ["Pr is calculated as trivalent, with its 4f electrons held in the core, so their moment and levels are left out.", "Holding 4f in the core can leave false steps in formation energy against La and Lu, which keep it in the valence. We haven't measured them in PBEsol. A frozen 4f shell overstates the lanthanides' contraction. In our r²SCAN tests against measured cells, insulators' volumes were typically 2% too large with Pr or Nd and 1 to 2% too small with Dy to Tm, against 0.5% too large with Y, La or Lu."], "values": {"volume_Å3_per_atom": 25.45, "density_g_per_cm3": 7.21, "formation_energy_eV_per_atom": -1.866, "band_gap_eV": 0.27, "least_direct_gap_eV": 0.72, "magnetic_order_without_4f_moments": "none"}, "structure": {"cell": {"a": 3.993, "b": 12.921, "c": 9.865}, "sites": [["Pr", "4c", 0, 0.2518, 0.25], ["Lu", "4a", 0, 0, 0], ["Se", "4c", 0, 0.916, 0.25], ["Se", "8f", 0, 0.3559, 0.5607]], "relaxed_in": "PBEsol", "starting_structure": "a measured one from the Crystallography Open Database", "before_relaxation": {"space_group": "Cmcm", "cell": {"a": 4.005, "b": 12.996, "c": 9.865}, "sites": [["Pr", "4c", 0, 0.2518, 0.25], ["Lu", "4a", 0, 0, 0], ["Se", "4c", 0, 0.9135, 0.25], ["Se", "8f", 0, 0.3562, 0.5623]]}}, "measured": ["Measured at 193 K: a = 4.005 Å, b = 12.996 Å and c = 9.865 Å (Jin et al., Inorganic Chemistry, 2007; COD 4338939). The relaxed volume is 0.9% smaller. In the measured cell, the relaxed fractional coordinates put every atom within 0.04 Å of its measured place."], "notes_on_the_results": {"notes": ["Relaxed PrLuSe₃: space group Cmcm, 10 atoms in the primitive cell, 25.45 Å³ per atom, 7.21 g/cm³", "Neighbours: Pr has 8 Se (2 at 2.91, 4 at 3.07 and 2 at 3.35 Å). Lu has 6 Se (2 at 2.69 and 4 at 2.79 Å) [LuSe₆ octahedron, angles 86 to 94°]. Se1 has 2 Lu at 2.69 Å and 2 Pr at 2.91 Å. Se2 has 2 Lu at 2.79 Å and 3 Pr (2 at 3.07 and 1 at 3.35 Å). The shortest Pr–Pr distance is 3.99 Å and Lu–Lu 3.99 Å.", "Formation energy: −1.866 eV per atom, from double hcp Pr (space group P6_3/mmc), hcp Lu (space group P6_3/mmc) and trigonal Se (space group P3_121).", "Magnetism: no moments survive from a start with parallel spins. Pr's 4f moment is left out, since its 4f electrons are held in the core.", "Band gap (PBEsol): 0.27 eV, indirect, from Γ to the zone-boundary point k = (0, 1, 0). The least direct gap is 0.72 eV, at a point near k = (0, 0.67, 0). Here k is in the reciprocal axes of the conventional cell."]}, "run_times": {"this_calculation": ["VASP, PBEsol single point, 2 runs (10 atoms): 27 s (24 k-points, spin-polarised, light settings) and 49 s (96 k-points) on 16 vCPUs.", "The learned potential PET-OMat, finite-difference Hessian to precondition DFT's relaxation (10 atoms): 7 s on 4 vCPUs (AMD EPYC).", "VASP, PBEsol relaxation (10 atoms, 48 k-points, 3 steps): 83 s on 16 vCPUs (AMD EPYC).", "VASP, PBEsol single point with band energies (10 atoms, 96 k-points, bands at 114 k-points): 2.2 min on 16 vCPUs (AMD EPYC).", "Together these used 78 vCPU-minutes."]}}